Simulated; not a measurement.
{"formula": "Zn2SnSe4", "space_group": "I-42m", "property": "dielectric response", "method": {"name": "r²SCAN perturbation theory for the field, and r²SCAN+rVV10 finite displacements for the vibrations, at 0 K", "program": "dft", "known_error": "In our tests against measurements, in r²SCAN, electronic permittivities of main-group and closed-shell compounds were typically 4% too high (65 crystals), and static ones under 20 were 4% off (85, mostly measured at room temperature)."}, "notes": ["In our tests on crystals that have gaps under 1.5 eV and no Pb or Bi, the electronic permittivity was up to 40% off.", "The indices and the reflectance, at normal incidence, hold well below the gap and above the vibrations, and the polarisability is by Clausius and Mossotti's relation. A single permittivity is a mean over directions, and the single index and the reflectance follow from the mean electronic permittivity. The principal indices are listed lowest first, and the birefringence is their spread.", "Tensors have x along a and y in the plane of a and b, and a Born tensor is that of the atom at its site's listed position, with a row for each direction of the field.", "The listed frequencies are harmonic, at Γ and transverse, with each degenerate set given once. Stability away from Γ wasn't calculated.", "The static permittivity is for a cell that keeps its shape, so it leaves out any part from a piezoelectric strain.", "The values leave out spin–orbit coupling.", "The remaining notes are on the crystal's structure and ground state.", "The gap in r²SCAN+rVV10 is typically 20 to 30% too narrow, by our tests.", "With spin–orbit coupling a gap in r²SCAN+rVV10 is usually too narrow, so it needn't be nearer the real one than the gap without."], "caution": "Some of these results are doubtful; see the notes after them.", "structure": {"cell": {"a": 5.627, "c": 11.143}, "sites": [["Zn", "4d", 0, 0.5, 0.25], ["Sn", "2a", 0, 0, 0], ["Se", "8i", 0.229, 0.229, 0.378]], "relaxed_in": "r²SCAN+rVV10", "starting_structure": "a calculated one, made by putting other elements into a structure from the Materials Project or the Crystallography Open Database and relaxing it with the learned potential PET-OMat"}, "values": {"static_permittivity": 9.97, "electronic_permittivity": 7.13, "ionic_permittivity": 2.84, "refractive_index": 2.67, "principal_refractive_indices": [2.657, 2.657, 2.697], "birefringence": 0.04, "reflectance_below_the_gap": 0.207, "electronic_polarisability_Å3_per_formula_unit": 28.3, "static_permittivity_tensor": [[9.65, 0, 0], [0, 9.65, 0], [0, 0, 10.6]], "electronic_permittivity_tensor": [[7.06, 0, 0], [0, 7.06, 0], [0, 0, 7.27]], "born_charges_e": [{"site": "Zn", "mean": 2.04, "tensor": [[2.06, -0.55, 0], [0.55, 2.06, 0], [0, 0, 1.99]]}, {"site": "Sn", "mean": 3.02, "tensor": [[2.79, 0, 0], [0, 2.79, 0], [0, 0, 3.47]]}, {"site": "Se", "mean": -1.77, "tensor": [[-1.73, 0.31, -0.41], [0.31, -1.73, -0.41], [-0.35, -0.35, -1.86]]}], "infrared_active_frequencies_cm-1": [73, 88, 114, 194, 203, 203, 223, 236], "permittivity_that_each_adds": [0.14, 0.03, 0.35, 0.01, 0.49, 1.26, 0.27, 0.27], "other_optical_frequencies_cm-1": [85, 139, 177, 199, 222], "highest_polar_longitudinal_frequency_cm-1": 250}, "ground_state": {"method": "r²SCAN+rVV10", "program": "dft", "energy_above_hull_meV_per_atom": 25, "magnetic_order": "none"}, "notes_on_the_results": {"notes": ["The least direct gap is only 1.43 eV in r²SCAN+rVV10, whose gaps are usually too narrow, so the electronic permittivity and the figures that grow with it may be too large. In our tests r²SCAN's ε∞ was 7% above measurement in GaAs, but 29% in Cu₂O, whose band edge has d states.", "Of the 2.84 that the ions add to the mean permittivity, 1.26 comes from the vibration at 203 cm⁻¹ (kinetic energy 50% Se and 48% Zn), 0.49 from that at 203 cm⁻¹ (75% Zn and 24% Se) and 0.35 from that at 114 cm⁻¹ (60% Se and 39% Sn). The lowest vibration that adds 0.1 or more is at 73 cm⁻¹ (54% Se, 31% Zn and 14% Sn), and adds 0.14. The polar vibrations' mean frequency, weighted by what each adds and taken over inverse squares, is 160 cm⁻¹.", "The lowest optical vibration's kinetic energy is 54% Se, 31% Zn and 14% Sn, and the highest one's 55% Se and 44% Sn."]}, "run_times": {"this_property": ["r²SCAN+rVV10 finite-difference Γ-point phonons with their ground state (7 atoms, 147 k-points): 63 s on 16 vCPUs (Intel Xeon).", "r²SCAN DFPT permittivity and Born charges with their ground state (7 atoms, 147 k-points, further k-points of its own for the field's response): 22 s on 16 vCPUs (AMD EPYC).", "Together these used 23 vCPU-minutes."]}}